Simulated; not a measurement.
{"formula": "CdFe2I6Cl2", "space_group": "P-3", "property": "band gap", "method": {"name": "HSE06, without phonons or spin–orbit coupling, but for the values that name the coupling", "program": "dft", "known_error": "In our tests on 44 magnetic insulators of 3d metals, HSE06 missed the measured gap, mostly an edge of absorption, by 0.7 eV on average, and was usually too wide."}, "notes": ["Whether the gap is direct is judged in the zone of the magnetic cell, which is twice as large as the crystal's primitive cell and folds its bands.", "That is with the moments along c, and is only an estimate, since a magnet's band edges may be other states in the two methods.", "The remaining notes are on the crystal's structure and ground state.", "r²SCAN+U+rVV10 can choose the wrong magnetic order, or give one to a crystal that really has none."], "caution": "The crystal's structure or ground state is in some doubt; see the notes after the results.", "values": {"band_gap_eV": 2.09, "gap_type": "indirect", "least_direct_gap_eV": 2.23, "band_gap_with_spin_orbit_eV": 1.91, "sizes_of_the_largest_moments_within_atomic_spheres_μB": {"Fe": 3.77, "Cl": 0.19, "I": 0.1}}, "structure": {"cell": {"a": 7.193, "c": 9.598}, "sites": [["Cd", "1a", 0, 0, 0], ["Fe", "2d", "1/3", "2/3", 0.271], ["I", "6g", 0.0102, 0.3394, 0.8157], ["Cl", "2d", "1/3", "2/3", 0.4949]], "relaxed_in": "r²SCAN+U+rVV10 (U = 2.5 eV on Fe)", "starting_structure": "a calculated one from the Alexandria database"}, "ground_state": {"method": "r²SCAN+U+rVV10", "program": "dft", "energy_above_hull_meV_per_atom": 158, "band_gap_eV": 1.47, "band_gap_with_spin_orbit_eV": 1.29, "magnetic_order": "antiferromagnetic"}, "notes_on_the_results": {"notes": ["The gap with spin–orbit coupling is HSE06's, less the 0.18 eV that the coupling takes from the gap in r²SCAN+U+rVV10 on this structure.", "The remaining notes are on the crystal's structure and ground state.", "In its magnetic order, a distortion shifts atoms by up to 0.02 Å, which is averaged out in the structure that is given.", "The ground state's band edges weren't searched for again with spin–orbit coupling, so its gap with that may be too wide."]}, "run_times": {"this_property": ["HSE06 single point with band energies (22 atoms, 8 k-points, bands at 5 k-points, spin-polarised): 2.2 min on 32 vCPUs (Intel Xeon)."]}}